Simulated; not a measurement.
{"formula": "Rb2SnTe2S", "space_group": "P-1", "property": "band gap", "method": {"name": "HSE06, without phonons or spin–orbit coupling, but for the values that name the coupling", "program": "dft", "known_error": "In our tests on 150 semiconductors to which it gave 1 to 4 eV, HSE06 missed the measured gap by 0.3 eV on average, and was up to about 1 eV too narrow in ionic ones."}, "notes": ["The change that spin–orbit coupling makes to the gap is from HSE06 made self-consistent with it.", "In our tests on 16 gaps under 4 eV, HSE06 with the coupling was 0.2 eV narrower than measured on average, and it can be 1 eV narrower in an ionic crystal.", "Coordinates of k are in the reciprocal axes of the conventional cell."], "structure": {"cell": {"a": 7.358, "b": 8.203, "c": 9.031, "alpha": 77.39, "beta": 71.83, "gamma": 68.34}, "sites": [["Rb", "2i", 0.094, 0.1778, 0.1522], ["Rb", "2i", 0.3327, 0.5718, 0.3286], ["Sn", "2i", 0.3711, 0.0506, 0.6851], ["Te", "2i", 0.1554, 0.3857, 0.737], ["Te", "2i", 0.3879, 0.7905, 0.9242], ["S", "2i", 0.2837, 0.9598, 0.4766]], "relaxed_in": "r²SCAN+rVV10", "starting_structure": "a calculated one from the Open Quantum Materials Database"}, "values": {"band_gap_eV": 2.36, "gap_type": "indirect", "valence_top_at": "zone-boundary point k = (0, 0, 0.5)", "conduction_bottom_at": "Γ", "least_direct_gap_eV": 2.53, "least_direct_gap_at": "zone-boundary point k = (0, 0.5, 0)", "band_gap_with_spin_orbit_eV": 2.25, "least_direct_gap_with_spin_orbit_eV": 2.37}, "ground_state": {"method": "r²SCAN+rVV10", "program": "dft", "energy_above_hull_meV_per_atom": 17, "band_gap_eV": 1.88, "band_gap_with_spin_orbit_eV": 1.79, "magnetic_order": "none"}, "run_times": {"this_property": ["HSE06 single point with band energies (12 atoms, 3×3×3 k-mesh, bands at 9 k-points): 28 s on 32 vCPUs (Intel Xeon).", "HSE06 single point with band energies (12 atoms, 12 k-points, bands at 1 k-point): 25 s on 16 vCPUs (Intel Xeon).", "HSE06+SOC single point with band energies (12 atoms, 12 k-points, bands at 1 k-point): 72 s on 32 vCPUs (Intel Xeon).", "Together these used 60 vCPU-minutes."]}}